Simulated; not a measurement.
{"material": "P4/mmm MnAl(001) on P6₃/mmc BaAgP(10-10)", "family": "metals on semiconductors and insulators", "design": {"substrate": "BaAgP", "film": "MnAl", "fit": 1}, "method": "One abrupt interface between two stoichiometric slabs in vacuum, at 0 K, with the film strained to the substrate. Indices are on the axes of each space group's standard setting. Each crystal was relaxed beforehand in r²SCAN+rVV10 in VASP. The learned potential PET-MAD ranked its faces and endings, and with D3 chose the arrangement, and but for magnetic metals and some other magnets set the film's thinning and inner displacements and each slab's far face, which DFT holds as they are. r²SCAN+rVV10 in our DFT code (PAW, 480 eV, dipole correction) relaxed up to 6 Å on each side of the interface, and the same atoms of each slab alone, for up to three pairs of endings. The values are those of the pair with the highest work of separation less the cost of its two cuts, which is the potential's less what the bare slabs gain in DFT. Band edges are those of the unstrained bulk crystals in HSE06, plus any spin–orbit shift from r²SCAN in VASP, lined up by the atoms' potentials in each slab's middle, and followed to the interface along any field there.", "check_against_measurements": {"summary": "The barriers were compared with published measurements on 249 pairs, whatever face was measured and with a pair's two barriers related by its measured gap, and were 0.45 eV off for electrons and 0.53 for holes (root mean square), with the largest misses on wide gaps. Their differences between two substrates under one metal beat predicting none, though for electrons only narrowly without the gaps of over 5 eV, but those between two metals on one substrate didn't: they were 0.44 eV off against 0.38, though 70% of those measured at 0.2 eV or more had the right sign. The works were compared with those of 62 pairs, mostly from liquid drops on ceramics or glass and then raised by 28% (the median by which the solid metals' calculated surface energies exceed their liquids' measured surface tensions), and were 0.76 J/m² too high on average, most of all on nitrides, SiC and diamond, and their differences were worse than predicting none (1.04 against 0.54 J/m²). The dipole is unchecked. Where two metals' barriers were calculated to differ by 0.65 eV or more, the measured difference was typically a third of that, so a ranking of metals is the calculation's, and may not hold in real contacts. The 25 electron barriers that were calculated at 0.6 eV or less, with 1.5 eV or more for holes, were 0.5 eV too low on average. About a fifth of the library was added after this comparison: most of its magnets, ordered alloys and semimetals, every crystal of over 24 atoms, and those with Pr, Nd or a noble gas. Eleven electron barriers with those metals, seven of them Cr's, were then 0.77 eV off, or 0.43 without Cr on BN, which was 2.2 eV too low. Three more were stopped unfinished.", "properties": {"electron barrier": {"bar": "missed, with an error in a change of substrate of 0.63 eV, against a bar of 0.40 and 1.31 for predicting no change", "least_change_taken_as_resolved": "0.65 eV"}, "hole barrier": {"bar": "missed, with an error in a change of substrate of 0.80 eV, against a bar of 0.40 and 1.71 for predicting no change", "least_change_taken_as_resolved": "0.8 eV"}}, "failed": {"a barrier's change between two metals on one substrate": "an error of 0.44 eV, against a bar of 0.40 and 0.38 for predicting no change", "work of separation": "an error in a change of 1.04 J/m², against a bar of 0.45 and 0.54 for predicting no change"}}, "known_limit": "Against measurements of liquid metals on crystals with a gap, this method's works of separation did worse than predicting no change. They are those of ideal, clean faces, and can be many times the measured ones, above all on diamond, SiC and nitrides.", "warnings": ["r²SCAN often makes a magnetic metal's moments too large, as it may MnAl's.", "Nothing tests how far the two crystals would react in time, or whether this interface could be grown. Other faces, endings or oxygen contents can give very different values."], "caution": "Some of these results are doubtful; see the notes after them.", "substrate": {"formula": "BaAgP", "space_group": "P6_3/mmc", "lattice_lengths_A": [4.484, 4.484, 8.865], "face": "(10-10)", "cells_in_the_ending": 1, "outer_planes_before_relaxing": "Ag, P at 1.3 Å, Ba₂ at 2.6 Å", "on_the_relaxed_bare_face": "each element's outermost atom lies at a depth of 0.0 Å for Ag, 0.9 Å for P and 2.2 Å for Ba", "hse06_gap_eV": 0.73, "r2scan_rvv10_gap_without_spin_orbit_coupling_eV": 0.39, "spin_orbit_coupling_included": true, "bare_ionisation_energy_eV": 3.65, "bare_electron_affinity_eV": 2.92}, "film": {"formula": "MnAl", "space_group": "P4/mmm", "lattice_lengths_A": [2.79, 2.79, 3.52], "face": "(001)", "cells_in_the_ending": 1, "outer_planes_before_relaxing": "Mn, Al at 1.8 Å", "on_the_relaxed_bare_face": "each element's outermost atom lies at a depth of 0.0 Å for Mn and 1.8 Å for Al", "note": "The lattice lengths are the unstrained crystal's, and the bare levels the strained film's.", "bare_work_function_eV": 3.84}, "fit": "10 cells of MnAl(001) on 2 of BaAgP(10-10), with [3-10] along [0001], in 79.5 Å² and 152 atoms; the film is strained by +1.6% and +0.5% in the plane and −1.1% along its normal", "values": {"electron_barrier_eV": 0.38, "hole_barrier_eV": 0.36, "work_of_separation_J_per_m2": 1.6, "shortest_distance_across_A": 2.36, "interface_dipole_eV": 0.54}, "standard_errors": {}, "definitions": {"electron_barrier_eV": "The substrate's conduction edge less the Fermi level.", "hole_barrier_eV": "The Fermi level less the substrate's valence edge.", "work_of_separation_J_per_m2": "The energy to part the interface into two relaxed slabs, with the film still strained.", "shortest_distance_across_A": "The shortest distance between an atom of the substrate and one of the film.", "interface_dipole_eV": "How far joining raises the film's levels against the substrate's, from where a common vacuum level puts them."}, "search": ["the learned potential PET-MAD, with D3's dispersion, relaxed 32 placings of 2 pairs of endings, and has a work of separation of 2.58 J/m² for this one", "BaAgP ends, before relaxing and in one cell of its face, in Ag, P at 1.3 Å, Ba₂ at 2.6 Å", "MnAl ends, before relaxing and in one cell of its face, in Mn, Al at 1.8 Å", "the potential has no spin, and was given Cr in place of Mn", "in the search, magnetic MnAl kept its bulk's structure throughout"], "other_endings": ["in the same DFT with MnAl ending in Al, Mn at 1.8 Å, which ranks 0.27 J/m² behind: electron barrier 0.57 eV, hole barrier 0.16 eV, dipole +0.90 eV and work of separation 1.32 J/m², with a bare work function of 4.39 eV for MnAl and Al–P nearest across (its joined cell's furthest atom, of Ag, moved 3.19 Å; less sure, for charge in r²SCAN's own bands, a rearranged joined cell and the start of a reaction or of mixing)"], "bonding": "shortest distance across 2.36 Å (Mn–P, the film's atom first); contacts within 1.17 times their covalent radii and 0.7 Å of both atoms' shortest: Mn–P 10.1 per nm² at 2.36–2.53 Å, Mn–Ag 10.1 per nm² at 2.69–2.87 Å, Mn–Ba 1.3 per nm² at 3.90 Å", "magnetism": ["bulk MnAl is antiferromagnetic, with 3.1 µB on Mn, which came lowest from 6 collinear starts in VASP's r²SCAN before it was relaxed, by 30 meV for each magnetic atom; longer and non-collinear orders weren't tried, and the real crystal's may differ", "in our DFT code's spheres, which differ from VASP's, its magnetic atoms nearest the interface have 3.3 to 3.9 µB on Mn, against 3.8 µB on Mn at the bare face; inside the slab they have 3.1 µB on Mn", "MnAl's cells are counted as magnetic ones, and its slab's moments needn't cancel", "with spins started as in the bulk, the joined cell has 3.7 µB, and its parts 9.5"], "moments_of_the_structures_atoms_bohr_magnetons": [0.0, 0.0, 0.0, 0.0, 0.0, 0.0, 0.0, 0.0, 0.0, 0.0, 0.0, 0.0, 0.0, 0.0, -0.0, -0.0, 0.0, 0.0, 0.0, 0.0, -0.0, -0.0, 0.0, 0.0, 0.0, -0.0, -0.0, 0.0, 0.0, 0.0, -0.0, 0.0, 0.01, -0.01, -0.1, 0.02, 0.0, 0.0, 0.0, 0.0, 0.0, 0.0, 0.0, 0.0, 0.0, 0.0, 0.0, 0.0, 0.0, 0.0, 0.0, 0.0, 0.0, 0.0, 0.0, 0.0, 0.0, -0.0, 0.0, 0.0, 0.0, 0.0, -0.0, -0.0, -0.0, 0.0, 0.0, 0.0, 0.0, -0.01, -0.1, 0.04, 0.02, -3.14, 0.0, 3.1, 0.0, -3.12, -0.01, 3.66, 0.02, -3.14, 0.0, 3.11, 0.0, -3.13, -0.01, 3.73, 0.02, -3.14, -0.0, 3.1, 0.0, -3.12, -0.01, 3.91, 0.02, -3.14, 0.0, 3.09, -0.0, -3.13, -0.02, 3.41, 0.02, -3.14, 0.0, 3.1, -0.0, -3.15, -0.02, 3.37, 0.02, -3.14, 0.0, 3.1, -0.0, -3.14, -0.02, 3.39, 0.02, -3.13, 0.0, 3.1, -0.0, -3.14, -0.01, 3.4, 0.02, -3.14, 0.0, 3.1, 0.0, -3.14, -0.02, 3.58, 0.02, -3.13, 0.0, 3.09, -0.0, -3.15, -0.01, 3.31, 0.02, -3.14, 0.0, 3.1, -0.0, -3.12, -0.01, 3.29], "structure": {"cell_A": [[0.0, 8.865, 0.0], [-8.967, 0.0, 0.0], [0.0, 0.0, 50.4]], "symbols": "Ag P Ba Ba Ag P Ag P Ba Ba Ag P Ag P Ba Ba Ag P Ag P Ba Ba Ag P Ag P Ba Ba Ag P Ag P Ba Ba P Ag Ag P Ba Ba Ag P Ag P Ba Ba Ag P Ag P Ba Ba Ag P Ag P Ba Ba Ag P Ag P Ba Ba Ag P Ag P Ba Ba P Ag Al Mn Al Mn Al Mn Al Mn Al Mn Al Mn Al Mn Al Mn Al Mn Al Mn Al Mn Al Mn Al Mn Al Mn Al Mn Al Mn Al Mn Al Mn Al Mn Al Mn Al Mn Al Mn Al Mn Al Mn Al Mn Al Mn Al Mn Al Mn Al Mn Al Mn Al Mn Al Mn Al Mn Al Mn Al Mn Al Mn Al Mn Al Mn Al Mn Al Mn", "substrate_atoms": 72, "positions_from_the_learned_potential_A": [[-2.24, 6.65, 6.57], [-4.48, 6.65, 7.53], [-2.24, 0.03, 8.85], [-2.24, 4.4, 8.85], [-0.0, 6.65, 10.1], [-8.97, 2.22, 10.07], [-2.24, 2.22, 11.42], [-2.24, 6.65, 11.37], [-4.48, 0.0, 12.7], [-4.48, 4.43, 12.7], [-2.24, 6.65, 13.99], [-2.24, 2.22, 13.99], [-4.48, 2.22, 15.29], [-4.48, 6.65, 15.29], [-2.24, 0.0, 16.58], [-2.24, 4.43, 16.58], [-0.0, 6.65, 17.88], [-0.0, 2.22, 17.88], [-2.24, 2.22, 19.17], [-2.24, 6.65, 19.17], [-4.48, 0.0, 20.47], [-4.48, 4.43, 20.47], [-2.24, 6.65, 21.76], [-2.24, 2.22, 21.76], [-4.48, 2.22, 23.06], [-4.48, 6.65, 23.06], [-2.24, 0.0, 24.35], [-2.24, 4.43, 24.35], [-0.02, 6.68, 25.58], [-0.08, 2.24, 25.84], [-2.27, 2.28, 27.22], [-2.23, 6.63, 26.84], [-4.65, 8.6, 27.99], [-4.4, 4.77, 28.46], [-2.8, 7.84, 30.49], [-3.68, 1.87, 29.79], [-6.72, 6.65, 6.57], [-8.97, 6.65, 7.53], [-6.72, 0.03, 8.85], [-6.73, 4.4, 8.85], [-4.49, 6.65, 10.1], [-4.48, 2.22, 10.07], [-6.72, 2.22, 11.42], [-6.73, 6.65, 11.37], [-8.97, 0.0, 12.7], [-8.97, 4.43, 12.7], [-6.73, 6.65, 13.99], [-6.73, 2.22, 13.99], [-8.97, 2.22, 15.29], [-8.97, 6.65, 15.29], [-6.73, 0.0, 16.58], [-6.73, 4.43, 16.58], [-4.48, 6.65, 17.88], [-4.48, 2.22, 17.88], [-6.73, 2.22, 19.17], [-6.73, 6.65, 19.17], [-8.97, 0.0, 20.47], [-8.97, 4.43, 20.47], [-6.73, 6.65, 21.76], [-6.73, 2.22, 21.76], [-8.97, 2.22, 23.06], [-8.97, 6.65, 23.06], [-6.73, 0.0, 24.35], [-6.73, 4.43, 24.35], [-4.45, 6.54, 25.55], [-4.44, 2.27, 25.78], [-6.74, 2.25, 26.75], [-6.73, 6.62, 26.79], [-0.09, 8.7, 28.45], [-8.82, 4.87, 28.3], [-6.47, 0.82, 30.42], [-1.09, 2.57, 29.83], [-1.04, 2.58, 43.83], [-2.83, 3.47, 42.09], [-1.04, 2.58, 40.35], [-2.83, 3.47, 38.61], [-1.04, 2.58, 36.87], [-2.83, 3.47, 35.13], [-1.04, 2.58, 33.39], [-2.83, 3.47, 31.65], [-7.31, 3.47, 43.83], [-0.14, 4.35, 42.09], [-7.31, 3.47, 40.35], [-0.14, 4.35, 38.61], [-7.31, 3.47, 36.87], [-0.14, 4.35, 35.13], [-7.31, 3.47, 33.39], [-0.14, 4.35, 31.65], [-4.62, 4.35, 43.83], [-6.42, 5.24, 42.09], [-4.62, 4.35, 40.35], [-6.42, 5.24, 38.61], [-4.62, 4.35, 36.87], [-6.42, 5.24, 35.13], [-4.62, 4.35, 33.39], [-6.42, 5.24, 31.65], [-0.14, 8.79, 43.83], [-1.93, 0.81, 42.09], [-0.14, 8.79, 40.35], [-1.93, 0.81, 38.61], [-0.14, 8.79, 36.87], [-1.93, 0.81, 35.13], [-0.14, 8.79, 33.39], [-1.93, 0.81, 31.65], [-6.42, 0.81, 43.83], [-8.21, 1.69, 42.09], [-6.42, 0.81, 40.35], [-8.21, 1.69, 38.61], [-6.42, 0.81, 36.87], [-8.21, 1.69, 35.13], [-6.42, 0.81, 33.39], [-8.21, 1.69, 31.65], [-3.73, 1.69, 43.83], [-5.52, 2.58, 42.09], [-3.73, 1.69, 40.35], [-5.52, 2.58, 38.61], [-3.73, 1.69, 36.87], [-5.52, 2.58, 35.13], [-3.73, 1.69, 33.39], [-5.52, 2.58, 31.65], [-8.21, 6.13, 43.83], [-1.04, 7.01, 42.09], [-8.21, 6.13, 40.35], [-1.04, 7.01, 38.61], [-8.21, 6.13, 36.87], [-1.04, 7.01, 35.13], [-8.21, 6.13, 33.39], [-1.04, 7.01, 31.65], [-5.52, 7.01, 43.83], [-7.31, 7.9, 42.09], [-5.52, 7.01, 40.35], [-7.31, 7.9, 38.61], [-5.52, 7.01, 36.87], [-7.31, 7.9, 35.13], [-5.52, 7.01, 33.39], [-7.31, 7.9, 31.65], [-2.83, 7.9, 43.83], [-4.62, 8.79, 42.09], [-2.83, 7.9, 40.35], [-4.62, 8.79, 38.61], [-2.83, 7.9, 36.87], [-4.62, 8.79, 35.13], [-2.83, 7.9, 33.39], [-4.62, 8.79, 31.65], [-1.93, 5.24, 43.83], [-3.73, 6.13, 42.09], [-1.93, 5.24, 40.35], [-3.73, 6.13, 38.61], [-1.93, 5.24, 36.87], [-3.73, 6.13, 35.13], [-1.93, 5.24, 33.39], [-3.73, 6.13, 31.65]], "relaxed_positions_A": [[-2.24, 6.65, 6.57], [-4.48, 6.65, 7.53], [-2.24, 0.03, 8.85], [-2.24, 4.4, 8.85], [-0.0, 6.65, 10.1], [-8.97, 2.22, 10.07], [-2.24, 2.22, 11.42], [-2.24, 6.65, 11.37], [-4.48, 0.0, 12.7], [-4.48, 4.43, 12.7], [-2.24, 6.65, 13.99], [-2.24, 2.22, 13.99], [-4.48, 2.22, 15.29], [-4.48, 6.65, 15.29], [-2.24, 0.0, 16.58], [-2.24, 4.43, 16.58], [0.0, 6.65, 17.88], [0.0, 2.22, 17.88], [-2.24, 2.22, 19.17], [-2.24, 6.65, 19.17], [-4.48, 0.0, 20.47], [-4.48, 4.43, 20.47], [-2.24, 6.65, 21.76], [-2.24, 2.22, 21.76], [-4.48, 2.22, 23.06], [-4.48, 6.65, 23.06], [-2.24, 0.0, 24.35], [-2.24, 4.43, 24.35], [0.01, 6.68, 25.58], [-0.08, 2.21, 25.82], [-2.28, 2.3, 27.28], [-2.21, 6.6, 26.81], [-4.63, 8.64, 27.99], [-4.36, 4.81, 28.46], [-2.82, 7.84, 30.43], [-3.71, 1.94, 29.87], [-6.72, 6.65, 6.57], [-8.97, 6.65, 7.53], [-6.72, 0.03, 8.85], [-6.73, 4.4, 8.85], [-4.49, 6.65, 10.1], [-4.48, 2.22, 10.07], [-6.72, 2.22, 11.42], [-6.73, 6.65, 11.37], [-8.97, 0.0, 12.7], [-8.97, 4.43, 12.7], [-6.73, 6.65, 13.99], [-6.73, 2.22, 13.99], [-8.97, 2.22, 15.29], [-8.97, 6.65, 15.29], [-6.73, 0.0, 16.58], [-6.73, 4.43, 16.58], [-4.48, 6.65, 17.88], [-4.48, 2.22, 17.88], [-6.73, 2.22, 19.17], [-6.73, 6.65, 19.17], [-8.97, 0.0, 20.47], [-8.97, 4.43, 20.47], [-6.73, 6.65, 21.76], [-6.73, 2.22, 21.76], [-8.97, 2.22, 23.06], [-8.97, 6.65, 23.06], [-6.73, 0.0, 24.35], [-6.73, 4.43, 24.35], [-4.47, 6.57, 25.56], [-4.44, 2.27, 25.76], [-6.74, 2.24, 26.72], [-6.72, 6.58, 26.83], [-0.13, 8.7, 28.44], [-8.85, 4.82, 28.28], [-6.52, 0.93, 30.29], [-1.15, 2.62, 29.94], [-1.07, 2.62, 44.0], [-2.86, 3.51, 42.26], [-1.07, 2.62, 40.52], [-2.86, 3.51, 38.78], [-1.07, 2.62, 37.04], [-2.86, 3.5, 35.32], [-1.06, 2.61, 33.56], [-2.86, 3.58, 31.83], [-7.34, 3.51, 44.0], [-0.17, 4.39, 42.26], [-7.34, 3.51, 40.52], [-0.17, 4.39, 38.78], [-7.34, 3.51, 37.04], [-0.16, 4.39, 35.31], [-7.33, 3.5, 33.55], [-0.16, 4.4, 31.8], [-4.65, 4.39, 44.0], [-6.45, 5.28, 42.26], [-4.65, 4.39, 40.52], [-6.45, 5.28, 38.78], [-4.65, 4.39, 37.04], [-6.45, 5.28, 35.32], [-4.67, 4.4, 33.55], [-6.45, 5.29, 31.71], [-0.17, 8.82, 44.0], [-1.96, 0.85, 42.26], [-0.17, 8.82, 40.52], [-1.96, 0.85, 38.78], [-0.17, 8.82, 37.04], [-1.96, 0.85, 35.3], [-0.16, 8.82, 33.53], [-1.97, 0.8, 31.79], [-6.45, 0.85, 44.0], [-8.24, 1.73, 42.26], [-6.45, 0.85, 40.52], [-8.24, 1.73, 38.78], [-6.45, 0.85, 37.04], [-8.23, 1.73, 35.3], [-6.44, 0.85, 33.55], [-8.23, 1.76, 31.72], [-3.76, 1.73, 44.0], [-5.55, 2.62, 42.26], [-3.76, 1.73, 40.52], [-5.55, 2.62, 38.78], [-3.76, 1.73, 37.04], [-5.55, 2.63, 35.31], [-3.76, 1.73, 33.55], [-5.56, 2.63, 31.73], [-8.24, 6.17, 44.0], [-1.07, 7.05, 42.26], [-8.24, 6.17, 40.52], [-1.07, 7.05, 38.78], [-8.24, 6.17, 37.04], [-1.06, 7.06, 35.31], [-8.23, 6.18, 33.55], [-1.06, 6.99, 31.76], [-5.55, 7.05, 44.0], [-7.34, 7.94, 42.26], [-5.55, 7.05, 40.52], [-7.34, 7.94, 38.78], [-5.55, 7.05, 37.04], [-7.34, 7.94, 35.31], [-5.56, 7.07, 33.54], [-7.35, 7.94, 31.69], [-2.86, 7.94, 44.0], [-4.65, 8.82, 42.26], [-2.86, 7.94, 40.52], [-4.65, 8.82, 38.78], [-2.86, 7.94, 37.04], [-4.66, 8.83, 35.29], [-2.87, 7.94, 33.58], [-4.67, 8.84, 31.72], [-1.96, 5.28, 44.0], [-3.76, 6.17, 42.26], [-1.96, 5.28, 40.52], [-3.76, 6.17, 38.78], [-1.96, 5.28, 37.04], [-3.77, 6.16, 35.3], [-1.96, 5.29, 33.59], [-3.76, 6.17, 31.82]], "largest_force_eV_per_A": 0.071}, "notes_on_the_results": {"warnings": ["The MnAl that is made as a ferromagnet has extra Mn (Fang et al., Sci. Rep. 8, 2525), which this crystal lacks.", "The joined cell has rearranged, moving an atom of P in BaAgP by 3.4 Å, and another search could end elsewhere.", "The crystals have begun to react or mix, and the values include that. These atoms have lost at least half of their shortest bonds to their own crystal, and are bonded to the other: 2 P of BaAgP (from Ag to Mn) and 1 Ag of BaAgP (from P to Mn)."]}, "run_times": ["structure search with the learned potential PET-MAD and D3 (152 atoms): 279 s on 16 vCPUs (AMD EPYC).", "r²SCAN+rVV10 potentials and edges of a bulk crystal in our DFT code (6 atoms): 8 s on 16 vCPUs (AMD EPYC).", "HSE06 band edges of a bulk crystal in our DFT code (6 atoms): 8 s on 16 vCPUs (AMD EPYC).", "r²SCAN+rVV10 relaxation of a slab in our DFT code, 5 runs (72 to 152 atoms): 62 to 3,206 s each on 16 vCPUs (Intel Xeon).", "r²SCAN+rVV10 single point of a slab in our DFT code, 2 runs (152 atoms): 569 to 781 s each on 60 vCPUs (Intel Xeon).", "r²SCAN+rVV10 single point of a slab in our DFT code, 3 runs (72 to 80 atoms): 29 to 190 s each on 16 vCPUs (AMD EPYC, Intel Xeon)."]}